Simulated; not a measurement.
{"formula": "Ca2PdPtZn", "space_group": "Imm2", "property": "orbital make-up of the electronic states", "method": {"name": "r²SCAN, with Löwdin's projections of the states", "program": "our DFT code", "known_error": "In our tests on 61 crystals, our DFT code and VASP agreed within 0.05 eV on a centre and 1 point on a share nine times in ten, but another choice of orbitals often changes a share by 10 to 60% of itself, and typically moves a centre by 0.1 eV, or by 0.3 for an early metal's d and 0.7 for a metal's p."}, "notes": ["Our DFT code projects the states on free atoms' orbitals, made orthogonal by Löwdin's method, and our own script averages over energy, so counts and shares are approximate.", "A shell's centre is the mean energy of the middle 80% of its filled states, over all its element's atoms, and its marks are the means around their 10% and 90% points. Its count includes its share of the bonds, so a formally empty shell has one too.", "In our tests against measurement (in arXiv:1505.05245 and arXiv:2007.11150), r²SCAN put the d states of Zn and Cd 1.6 to 3.2 eV too high.", "Energies are from the Fermi level, and states are counted down to −12 eV, or −17 for Zn 3d. A shell may have gaps between its marks, so its centre is a mean and needn't be a level. Weight in a distant band can pull a mark far out, and the centre too.", "Densities of states are of both spins, and are converged to about 5%, except beside narrow peaks and in dips. Those at the Fermi level are averaged over about 0.1 eV, so beside a steep edge they take in its tail.", "The empty d shell of Ca is projected on for the shares, and not for the counts.", "The d shell of Ca is wide enough to take in part of the neighbours' states, so its weight at the Fermi level can be too high.", "These states are calculated without spin–orbit coupling, which would split Pt 5d."], "caution": "Some of these results are doubtful; see the notes after them.", "structure": {"cell": {"a": 4.23, "b": 8.703, "c": 5.708}, "sites": [["Ca", "4d", 0, 0.3021, 0], ["Pd", "2a", 0, 0, 0.2549], ["Pt", "2a", 0, 0, 0.7405], ["Zn", "2b", 0, 0.5, 0.4944]], "relaxed_in": "r²SCAN", "starting_structure": "a calculated one from the Open Quantum Materials Database"}, "values": {"filled_shells": {"Pd 4d": {"electrons_per_atom": 9.6, "centre_eV": -3.11, "lower_mark_eV": -4.2, "upper_mark_eV": -2.0}, "Pt 5d": {"electrons_per_atom": 9.4, "centre_eV": -3.16, "lower_mark_eV": -4.3, "upper_mark_eV": -2.0}, "Zn 3d": {"electrons_per_atom": 10.0, "centre_eV": -7.34, "lower_mark_eV": -7.5, "upper_mark_eV": -7.1}}, "states_at_the_fermi_level_per_eV_per_atom": 0.4, "mean_states_per_eV_per_atom_in_ranges_from_the_fermi_level": {"−1.5 to 0 eV": 0.32, "−0.3 to 0 eV": 0.37, "0 to 0.3 eV": 0.39, "0 to 1.5 eV": 0.5}, "shares_at_the_fermi_level_percent": {"Ca 3d": 33, "Pt 5d": 7, "Pd 4d": 6, "the rest": 53}, "states_at_the_fermi_level_per_eV_per_atom_of_its_element": {"Ca 3d": 0.33, "Pd 4d": 0.11, "Pt 5d": 0.14, "Zn 3d": 0.008}}, "ground_state": {"method": "r²SCAN", "program": "our DFT code", "energy_above_hull_meV_per_atom": 0, "magnetic_order": "none"}, "notes_on_the_results": {"notes": ["Within 1.5 eV of the Fermi level the density of states, per eV and atom and averaged over about 0.1 eV, is highest (0.80) at the upper end of that range. Within 1.5 eV of the Fermi level it is lowest (0.28) at −0.75 eV.", "The rest of the states lies in shells that aren't named, such as most elements' outer s, or in no orbital, as between the atoms. At the Fermi level it is so large that the named shells are a poor description. Most metals' empty p shells aren't projected on, so their neighbours' counts and shares take in part of that weight."]}, "run_times": {"this_property": ["Our DFT code, r²SCAN single point with density of states, 2 runs (5 atoms, 11×11×11 k-mesh, 19×19×19 k-mesh for the density of states): 45 to 54 s each on 16 vCPUs (AMD EPYC).", "Of these, the runs added for the analysis of the shells (methods run: r²SCAN) used 14 vCPU-minutes.", "Of these, the runs added for the analysis of the Fermi level (methods run: r²SCAN) used 12 vCPU-minutes.", "A calculation may also rest on runs that weren't added for it."]}}